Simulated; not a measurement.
{"formula": "LiYb2Pt2", "space_group": "Immm", "property": "relaxed structure and formation energy", "method": {"name": "r²SCAN", "program": "dft", "known_error": "On alloys and other crystals with few anions or none in our tests, it missed measured formation enthalpies by 0.05 eV per atom and volumes by 1.5% on average. Its competing phases and elements may have used any of our builds. Put on one zero, their energies agreed within 0.13 meV per atom in nine of ten, but about one magnetic run in fifty ended in another state."}, "notes": ["A learned potential took the relaxation's first steps, and DFT finished it. No distortion of lower symmetry was looked for, except any that an order of spins or orbitals brings, so the crystal may be unstable against one.", "The values with spin–orbit coupling rest on a further run, with no atom moved and the spins started along c. All the others leave it out.", "The hull is built from a list of measured and predicted phases of these elements, in the same method. Most of those were relaxed by a learned potential and then loosely by DFT, which in a few left the potential's cell as it was.", "In our tests the cohesive energies of 22 transition metals missed by 0.4 eV per atom on average, and a compound carries its elements' errors in proportion.", "The formation energy is relative to bcc Li, fcc Yb and fcc Pt.", "Our list of phases has no other structure of this formula, so none was compared.", "r²SCAN binds trivalent Yb too weakly, by about 0.6 eV for each Yb atom beyond its usual error, and divalent YbCl₂ by 0.4, in our tests against measurement. It also puts Yb's filled 4f levels too high, which narrows the gap of a compound of divalent Yb or closes it."], "caution": "Some of these results are doubtful; see the notes after them.", "values": {"formation_energy_eV_per_atom": -1.013, "energy_above_hull_meV_per_atom": 0, "cohesive_energy_eV_per_atom": 4.41, "band_gap_eV": 0.0, "states_at_fermi_level_per_eV_per_atom": null, "unenhanced_sommerfeld_coefficient_mJ_per_K2_per_mol_of_atoms": null, "density_g_per_cm3": 12.27, "volume_Å3_per_atom": 20.11, "magnetic_order": "antiferromagnetic", "kind_of_order_is_decided_in_this_method": false, "net_moment_μB_per_formula_unit": 0.0, "formation_energy_with_spin_orbit_eV_per_atom": -1.013, "band_gap_with_spin_orbit_eV": 0.0, "states_at_fermi_level_with_spin_orbit_per_eV_per_atom": null, "dimensions_of_bonding": 3, "is_polar": false, "nearest_neighbours_Å": {"Li–Pt": 2.57, "Yb–Pt": 2.94}, "neighbours": {"Li": "4 Pt at 2.57 Å and 8 Yb (4 at 3.28 and 4 at 3.32 Å) [icosahedron]", "Yb": "6 Pt (2 at 2.94 and 4 at 3.01 Å), 4 Li (2 at 3.28 and 2 at 3.32 Å) and 5 Yb (1 at 3.34 and 4 at 3.65 Å)", "Pt": "2 Li at 2.57 Å, 2 Pt at 2.74 and 2.99 Å and 6 Yb (2 at 2.94 and 4 at 3.01 Å)"}, "lowest_mixture_of_other_formulas": [{"formula": "LiYb3Pt3", "space_group": "Cmcm", "share_of_atoms": 0.7, "formation_energy_eV_per_atom": -1.06, "structure_is_by_analogy": true}, {"formula": "LiYbPt", "space_group": "P4/nmm", "share_of_atoms": 0.3, "formation_energy_eV_per_atom": -0.862, "structure_is_by_analogy": true}], "energy_above_that_mixture_meV_per_atom": -12}, "structure": {"cell": {"a": 4.174, "b": 5.729, "c": 8.409}, "sites": [["Li", "2a", 0, 0, 0], ["Yb", "4j", 0.5, 0, 0.3012], ["Pt", "4h", 0, 0.2393, 0.5]], "relaxed_in": "r²SCAN", "before_relaxation": {"source": "a guess, made by putting other elements into another crystal's structure, and relaxing or resizing it with learned potentials", "space_group": "Immm", "cell": {"a": 4.162, "b": 5.727, "c": 8.371}, "sites": [["Li", "2a", 0, 0, 0], ["Yb", "4j", 0.5, 0, 0.3017], ["Pt", "4h", 0, 0.2407, 0.5]]}}, "notes_on_the_results": {"notes": ["The relaxed crystal is itself among the listed phases, one built by analogy with a form of LiSr₂Pt₂.", "The magnetic order is undecided, since the lowest states are too close to rank with confidence. DFT often gives a metal weak moments that the real one lacks, so this one's may not be real.", "Spin–orbit coupling takes its largest spin moment from 0.29 to 0.18 μB.", "No value is given for the states at the Fermi level or the Sommerfeld coefficient, since the states vary too steeply with energy there for an average to describe them."]}, "run_times": {"relaxation_and_ground_state": ["The learned potential PET-MAD, first guess at the structure, which DFT may not use (5 atoms): 9 s on 4 vCPUs (Intel Xeon).", "r²SCAN single point, 4 runs: from 5 s (5 atoms, 360 k-points, light settings) to 57 s (10 atoms, 180 k-points, spin-polarised, light settings) on 4 vCPUs (Intel Xeon), summing to 2.1 min.", "r²SCAN single point, 5 runs (10 atoms, spin-polarised): from 9 s to 53 s (both of those: 180 k-points, light settings) on 16 vCPUs, summing to 2.7 min.", "r²SCAN relaxation (5 atoms, 432 k-points, spin-polarised, 7 steps): 8 s on 16 vCPUs (AMD EPYC).", "r²SCAN single point, 3 runs (5 atoms, spin-polarised): from 97 s (360 k-points, light settings) to 4.1 min (864 k-points) on 4 vCPUs (Intel Xeon), summing to 8.2 min.", "r²SCAN single point, 3 runs (spin-polarised): from 16 s (10 atoms, 180 k-points, light settings) to 76 s (5 atoms, 1,152 k-points) on 16 vCPUs, summing to 1.9 min.", "r²SCAN relaxation, 2 runs (5 atoms, spin-polarised, 4 steps): 2.2 min (864 k-points) and 3.0 min (1,152 k-points) on 16 vCPUs (Intel Xeon).", "r²SCAN single point with band energies (10 atoms, 576 k-points, bands at 297 k-points, spin-polarised): 2.0 min on 16 vCPUs (Intel Xeon).", "r²SCAN single point with density of states (10 atoms, 108 k-points, 864-point k-mesh for the density of states, spin-polarised): 24 s on 16 vCPUs (Intel Xeon).", "r²SCAN+SOC single point with density of states (10 atoms, 108 k-points, 864-point k-mesh for the density of states): 2.0 min on 16 vCPUs (Intel Xeon).", "Together these used 4.5 vCPU-hours."]}}